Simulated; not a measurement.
{"fragment": "SiN", "formula": "SiN", "face": "γ-TiAl(110)", "about": "Part of a survey of atoms and small clusters of C, B, Si and P, some with N or O, which a precursor or co-reactant might leave in the thermal atomic layer deposition of TiAl on itself. The slab was cut from the crystal at rev-vdW-DF2's lattice (a = 2.808, c = 4.064 Å), and is 8.4 Å thick, with its lowest 57% of atoms held and Al outermost. Its indices are those of the usual four-atom cell, whose a is √2 times that one. In rev-vdW-DF2 it had the lowest surface energy, by only 1 to 3%, of 8 endings of 5 low-index faces that aren't polar, each in its smallest cell, at chemical potentials midway between those of the film's equilibria with its two neighbouring solids. In rev-vdW-DF2's tests of this slab with Cl, CO and an adatom, a finer k-mesh than the energies' moved an energy of adsorption by up to 0.02 eV (1.3%), a wider cell (where the site was the same) by 0.02 eV (1.4%), and more held layers by 0.09 eV (6.0%), where the percentages are of those energies' mean size. The film is taken to be this form of the crystal, though it may grow in another, or be amorphous. The clean slab has no moment in rev-vdW-DF2, but r²SCAN+rVV10 has a magnetic state that is 5 meV an atom lower, which isn't used.", "method": "Plane-wave PAW DFT. rev-vdW-DF2 made the structures and vibrations, from starts that learned potentials proposed, and r²SCAN+rVV10, optB88-vdW and RPBE are single points on those structures. optB88-vdW is close kin to rev-vdW-DF2, so their agreement shows little, and RPBE has no dispersion, so it binds large fragments too weakly. A star marks what is adsorbed. Each fragment is alone in its cell on a clean face, where a film that grows is crowded and rough. Energies are electronic, with no zero-point energy unless they say so. The slab is Al48Ti36, with its lowest 48 atoms held, in a cell of 1.37 nm² by 22.5 Å, with a dipole correction. Its k-mesh is 2×2 shifted for structures and 3×3 for energies, which are extrapolated from a Gaussian smearing of 0.2 eV. Each energy had a search for lower electronic states. rev-vdW-DF2's also tested for a magnet, and the other methods have spin only where it found one. Free molecules and solids were relaxed in rev-vdW-DF2 too, in cells and meshes of their own, and each method has one cutoff for them and the slab. Atoms count as bonded within 1.22 times the sum of their covalent radii plus 0.1 Å, and hollows of different stacking aren't told apart. Wavenumbers are with the slab held still, so by the reduced mass the stretch of a bond to one of its atoms is too low, by up to about half where that atom is much the lighter.", "search": "The learned potential PET-MAD relaxed 40 starts, which were made by docking it at random sites. It then tried 16 changes to the lowest. Another learned potential relaxed 48 more starts. DFT relaxed 2 of the proposed structures.", "known_errors": ["Against 9 binding energies of H, O and small molecules on Ru, Rh and Ir, derived from measurements, the mean absolute error was 0.33 eV (29% of the mean size) in rev-vdW-DF2, 0.49 (43%) in r²SCAN+rVV10, 0.33 (29%) in optB88-vdW and 0.29 (25%) in RPBE. In rev-vdW-DF2, all of them were too strong. RPBE's error is mostly that of NH₃ and two alkanes, which it binds too weakly or not at all. In rev-vdW-DF2, 7 differences between them of over 0.2 eV (0.61 on average) were 25% off, and 100% had the right sign. So rev-vdW-DF2 missed our pass mark (0.2 eV and 25%, with differences under 50% off and 85% right in sign). Trends between faces are barely tested. No measured case had a halogen, a precursor or a large ligand, or was on Mo or a compound.", "No measured case had B, Si, P, a bare cluster or a C–C scission, and the error in an energy of formation grows with each atom.", "A random 75 early fragments were searched again, about three times as hard and from another seed. In rev-vdW-DF2 that found a state over 0.1 eV lower (3% of a mean formation energy) in 6 of them, by at most 0.8 eV. The larger ones among them had had about 50 to 65 starts on PET-MAD, where later ones have 112."], "formation_energy_eV": {"reaction": "NH3(g) + SiH4(g) → SiN* + 3.5 H2(g)", "rev-vdW-DF2": -1.39, "r²SCAN+rVV10": -1.24, "optB88-vdW": -1.41, "RPBE": -0.66, "range": "0.75 eV, 64% of their mean size (0.17 eV without RPBE)", "signs": "agree"}, "in_rev-vdW-DF2": {"bonded": "N to 2 Al and 2 Ti; Si to 4 Al and 1 Ti", "bonds_to_the_slab_Å": {"N1–Al(s)": [2.02, 2.02], "N1–Ti(s)": [2.1, 2.14], "Si2–Al(s)": [2.54, 2.54, 2.91, 2.92], "Si2–Ti(s)": [2.66]}, "own_bonds_Å": {"N1–Si2": 1.9}, "bader_charge_e": -2.65, "bader_charges_e": {"N1": -2.24, "Si2": -0.42}, "work_function_eV": {"clean": 4.29, "with_it": 4.38}, "d_band_centre_of_the_bonded_atoms_when_clean_eV": 1.13, "largest_move_of_a_slab_atom_Å": 0.24, "wavenumbers_cm-1": "154 244 260 387 446 523", "poses_and_their_eV_above_it_on_the_structures_mesh": [["N to 2 Al and 2 Ti; Si to 4 Al and 1 Ti", 0.0], ["N to 2 Al and 1 Ti; Si to 2 Al and 1 Ti", 0.56]], "structure_Å": "N1 0.00 0.00 0.15; Si2 0.00 1.66 1.06; Ti(s) 0.00 -1.59 -1.28; Ti(s) 0.00 1.21 -1.56; Al(s) 2.01 -0.22 0.12; Al(s) -2.01 -0.22 0.11; Al(s) 2.16 2.59 0.09; Al(s) -2.16 2.59 0.08"}, "run_times": ["a search for a fragment's poses with the learned potential PET-MAD (86 atoms): 166 s on 16 vCPUs (AMD EPYC).", "relaxations with a learned potential, and not DFT (86 atoms): 7 s on one shared H100.", "rev-vdW-DF2 relaxation of a slab, 3 runs (84 to 86 atoms): 24 to 54 s each on 16 vCPUs (AMD EPYC).", "rev-vdW-DF2 single point on a slab, with a search for lower electronic states, 3 runs (84 to 86 atoms): 16 to 407 s each on 16 vCPUs (AMD EPYC, Intel Xeon).", "r²SCAN+rVV10 single point on a slab, with a search for lower electronic states, 2 runs (84 to 86 atoms): 80 to 118 s each on 16 vCPUs (AMD EPYC).", "optB88-vdW single point on a slab, with a search for lower electronic states, 2 runs (84 to 86 atoms): 35 to 37 s each on 16 vCPUs (AMD EPYC).", "RPBE single point on a slab, with a search for lower electronic states, 2 runs (84 to 86 atoms): 23 to 91 s each on 16 vCPUs (AMD EPYC, Intel Xeon).", "rev-vdW-DF2 force constants of an adsorbate by finite differences in the DFT code (86 atoms): 177 s on 16 vCPUs (AMD EPYC)."]}